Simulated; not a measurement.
{"material": "amorphous Sc₀.₈Ta₀.₂O₁.₇ on GaN", "family": "amorphous insulators on GaN and silicon carbide", "design": {"channel": "GaN", "host": "Sc", "guest": "Ta", "share": 0.2, "nitrogen": 0}, "what": "one periodic stack of amorphous Sc₀.₈Ta₀.₂O₁.₇ and GaN(0001), with two interfaces", "formula": "Ga120Sc32Ta8H18N120O77", "method": "Quenched from the melt with the learned potential PET-MAD, and partly relaxed in r²SCAN with the channel's inner planes held. The barriers use this stack's line-up, HSE06 edges for the channel, and dielectric-dependent PBE0 edges for the vibrating glass. The channel is two mirrored halves, whose backs are capped with hydrogen and face each other across a gap.", "check_against_measurements": {"summary": "Barriers for holes were compared with 18 photoemission values from three groups, mostly of simple oxides on GaN. A change of insulator within one group's values was 0.63 eV off, against 1.03 eV for predicting no change, but among the metal oxides alone it was hardly better than predicting no change. Barriers for electrons failed the same check (1.6 eV off, no better than no change), and oxynitrides, the interface's own dipole and the other properties are unchecked.", "properties": {"barrier for holes": {"bar": "missed, with an error in a change of 0.63 eV, where 0.5 was allowed and predicting no change gives 1.03", "least_change_taken_as_resolved": "0.65 eV"}}, "failed": {"barrier for electrons": "an error in a change of 1.63 eV, against a bar of 0.50 and 1.60 for predicting no change"}}, "known_limit": "Against 12 measured cases on GaN and SiC, ten of this method's conduction edges were within about 0.8 eV, as often high as low. MgO's was about 3 eV too low, and that of an oxide of Al and Ti 1.5 eV too high. So a change in the barrier for electrons between insulators was no better than predicting none.", "caveats": ["By our own rule, a cell is partly crystallised if its cations' strongest Bragg peak is over half a perfect crystal's. Glassy ones have 0.15 to 0.4 of it, and some lie between.", "The hybrid's gaps of these glasses can miss those of real films by about 2 eV either way. Silica's is 9.9 eV against a measured 8.9 (Afanas'ev and Stesmans, 2000), and MgO's barriers on GaN are 2.3 eV for holes and 0.1 for electrons, against a measured 1.2 and 2.8 (Supardan and colleagues, 2019)."], "quench_ps": 13.8, "partly_crystallised": false, "strongest_bragg_peak_of_the_cations": 0.266, "barriers_ev": {"electrons": 1.215, "holes": 1.417}, "r2scan_gap_at_one_k_point_ev": 2.271, "largest_force_left_ev_angstrom": 0.085, "structure_from_learned_potential": {"lattice_angstrom": [[9.567, 5.524, 0.0], [-9.567, 5.524, 0.0], [0.0, 0.0, 44.569]], "sites_fractional": [["Ga", 0.9991, 0.4985, 0.6317], ["Ga", 0.1706, 0.8333, 0.6311], ["Ga", 0.0021, 0.0012, 0.629], ["Ga", 0.1673, 0.333, 0.6279], ["Ga", 0.3332, 0.6677, 0.6301], ["Ga", 0.3348, 0.1651, 0.6268], ["Ga", 0.5024, 0.4993, 0.6277], ["Ga", 0.6675, 0.8334, 0.63], ["Ga", 0.5024, 0.9986, 0.6317], ["Ga", 0.6699, 0.3375, 0.6317], ["Ga", 0.8359, 0.6668, 0.6279], ["Ga", 0.8335, 0.1655, 0.6308], ["N", 0.1655, 0.6649, 0.6162], ["N", 0.3363, 0.998, 0.6157], ["N", 0.1676, 0.1671, 0.6141], ["N", 0.3349, 0.5013, 0.6152], ["N", 0.4996, 0.8324, 0.6153], ["N", 0.5037, 0.3336, 0.6147], ["N", 0.6677, 0.6671, 0.6148], ["N", 0.8339, 0.0, 0.6155], ["N", 0.6671, 0.1677, 0.617], ["N", 0.8362, 0.4996, 0.615], ["N", 0.0054, 0.8355, 0.6153], ["N", 0.9994, 0.3319, 0.6156], ["Ga", 0.166, 0.6662, 0.572], ["Ga", 0.3338, 0.9987, 0.5716], ["Ga", 0.1664, 0.1665, 0.5707], ["Ga", 0.3336, 0.5007, 0.5712], ["Ga", 0.4999, 0.8334, 0.5717], ["Ga", 0.5015, 0.3337, 0.571], ["Ga", 0.667, 0.6673, 0.5711], ["Ga", 0.8332, 0.0002, 0.5716], ["Ga", 0.6665, 0.1668, 0.5724], ["Ga", 0.8338, 0.4993, 0.5716], ["Ga", 0.0014, 0.8339, 0.5715], ["Ga", 0.9993, 0.3332, 0.5717], ["N", 0.0, 0.5, 0.5569], ["N", 0.1667, 0.8333, 0.5569], ["N", 0.0, 0.0, 0.5569], ["N", 0.1667, 0.3333, 0.5569], ["N", 0.3333, 0.6667, 0.5569], ["N", 0.3333, 0.1667, 0.5569], ["N", 0.5, 0.5, 0.5569], ["N", 0.6667, 0.8333, 0.5569], ["N", 0.5, 0.0, 0.5569], ["N", 0.6667, 0.3333, 0.5569], ["N", 0.8333, 0.6667, 0.5569], ["N", 0.8333, 0.1667, 0.5569], ["Ga", 0.0, 0.5, 0.513], ["Ga", 0.1667, 0.8333, 0.513], ["Ga", 0.0, 0.0, 0.513], ["Ga", 0.1667, 0.3333, 0.513], ["Ga", 0.3333, 0.6667, 0.513], ["Ga", 0.3333, 0.1667, 0.513], ["Ga", 0.5, 0.5, 0.513], ["Ga", 0.6667, 0.8333, 0.513], ["Ga", 0.5, 0.0, 0.513], ["Ga", 0.6667, 0.3333, 0.513], ["Ga", 0.8333, 0.6667, 0.513], ["Ga", 0.8333, 0.1667, 0.513], ["N", 0.1667, 0.6667, 0.4986], ["N", 0.3333, 1.0, 0.4986], ["N", 0.1667, 0.1667, 0.4986], ["N", 0.3333, 0.5, 0.4986], ["N", 0.5, 0.8333, 0.4986], ["N", 0.5, 0.3333, 0.4986], ["N", 0.6667, 0.6667, 0.4986], ["N", 0.8333, 1.0, 0.4986], ["N", 0.6667, 0.1667, 0.4986], ["N", 0.8333, 0.5, 0.4986], ["N", 0.0, 0.8333, 0.4986], ["N", 1.0, 0.3333, 0.4986], ["Ga", 0.1667, 0.6667, 0.4547], ["Ga", 0.3333, 1.0, 0.4547], ["Ga", 0.1667, 0.1667, 0.4547], ["Ga", 0.3333, 0.5, 0.4547], ["Ga", 0.5, 0.8333, 0.4547], ["Ga", 0.5, 0.3333, 0.4547], ["Ga", 0.6667, 0.6667, 0.4547], ["Ga", 0.8333, 1.0, 0.4547], ["Ga", 0.6667, 0.1667, 0.4547], ["Ga", 0.8333, 0.5, 0.4547], ["Ga", 0.0, 0.8333, 0.4547], ["Ga", 1.0, 0.3333, 0.4547], ["N", 0.0, 0.5, 0.4403], ["N", 0.1667, 0.8333, 0.4403], ["N", 0.0, 0.0, 0.4403], ["N", 0.1667, 0.3333, 0.4403], ["N", 0.3333, 0.6667, 0.4403], ["N", 0.3333, 0.1667, 0.4403], ["N", 0.5, 0.5, 0.4403], ["N", 0.6667, 0.8333, 0.4403], ["N", 0.5, 0.0, 0.4403], ["N", 0.6667, 0.3333, 0.4403], ["N", 0.8333, 0.6667, 0.4403], ["N", 0.8333, 0.1667, 0.4403], ["Ga", 0.0, 0.5, 0.3964], ["Ga", 0.1667, 0.8333, 0.3964], ["Ga", 0.0, 0.0, 0.3964], ["Ga", 0.1667, 0.3333, 0.3964], ["Ga", 0.3333, 0.6667, 0.3964], ["Ga", 0.3333, 0.1667, 0.3964], ["Ga", 0.5, 0.5, 0.3964], ["Ga", 0.6667, 0.8333, 0.3964], ["Ga", 0.5, 0.0, 0.3964], ["Ga", 0.6667, 0.3333, 0.3964], ["Ga", 0.8333, 0.6667, 0.3964], ["Ga", 0.8333, 0.1667, 0.3964], ["N", 0.1667, 0.6667, 0.3821], ["N", 0.3333, 1.0, 0.3821], ["N", 0.1667, 0.1667, 0.3821], ["N", 0.3333, 0.5, 0.3821], ["N", 0.5, 0.8333, 0.3821], ["N", 0.5, 0.3333, 0.3821], ["N", 0.6667, 0.6667, 0.3821], ["N", 0.8333, 1.0, 0.3821], ["N", 0.6667, 0.1667, 0.3821], ["N", 0.8333, 0.5, 0.3821], ["N", 0.0, 0.8333, 0.3821], ["N", 1.0, 0.3333, 0.3821], ["H", 0.3333, 1.0, 0.3592], ["H", 0.1667, 0.1667, 0.3592], ["H", 0.3333, 0.5, 0.3592], ["H", 0.5, 0.8333, 0.3592], ["H", 0.6667, 0.6667, 0.3592], ["H", 0.6667, 0.1667, 0.3592], ["H", 0.8333, 0.5, 0.3592], ["H", 0.0, 0.8333, 0.3592], ["H", 1.0, 0.3333, 0.3592], ["Ga", 0.9977, 0.4962, 0.9984], ["Ga", 0.1678, 0.8334, 0.0014], ["Ga", 0.0002, 0.0004, 0.0023], ["Ga", 0.1665, 0.3317, 0.9996], ["Ga", 0.3302, 0.6657, 0.999], ["Ga", 0.3329, 0.1665, 0.9983], ["Ga", 0.5002, 0.5008, 0.0012], ["Ga", 0.6646, 0.8317, 1.0], ["Ga", 0.4983, 0.0007, 0.9988], ["Ga", 0.6663, 0.3317, 0.9996], ["Ga", 0.8348, 0.667, 0.0016], ["Ga", 0.833, 0.1649, 0.9998], ["N", 0.1635, 0.6629, 0.0139], ["N", 0.3337, 0.0023, 0.0144], ["N", 0.1689, 0.1679, 0.0144], ["N", 0.3331, 0.5012, 0.0141], ["N", 0.4971, 0.8328, 0.0133], ["N", 0.5005, 0.3332, 0.014], ["N", 0.6668, 0.6668, 0.0147], ["N", 0.8302, 0.9981, 0.0148], ["N", 0.6654, 0.1652, 0.0137], ["N", 0.833, 0.4976, 0.014], ["N", 0.0009, 0.8326, 0.0155], ["N", 0.9999, 0.3312, 0.0141], ["Ga", 0.1661, 0.6656, 0.0579], ["Ga", 0.3338, 0.0009, 0.0581], ["Ga", 0.1678, 0.1674, 0.0581], ["Ga", 0.3331, 0.5004, 0.0581], ["Ga", 0.4994, 0.8334, 0.0577], ["Ga", 0.5001, 0.3329, 0.0579], ["Ga", 0.6668, 0.667, 0.0585], ["Ga", 0.8326, 0.9999, 0.0584], ["Ga", 0.6664, 0.1663, 0.0578], ["Ga", 0.8336, 0.4993, 0.058], ["Ga", 0.0004, 0.8332, 0.0588], ["Ga", 0.0001, 0.3331, 0.0579], ["N", 0.0, 0.5, 0.0726], ["N", 0.1667, 0.8333, 0.0726], ["N", 0.0, 0.0, 0.0726], ["N", 0.1667, 0.3333, 0.0726], ["N", 0.3333, 0.6667, 0.0726], ["N", 0.3333, 0.1667, 0.0726], ["N", 0.5, 0.5, 0.0726], ["N", 0.6667, 0.8333, 0.0726], ["N", 0.5, 0.0, 0.0726], ["N", 0.6667, 0.3333, 0.0726], ["N", 0.8333, 0.6667, 0.0726], ["N", 0.8333, 0.1667, 0.0726], ["Ga", 0.0, 0.5, 0.1165], ["Ga", 0.1667, 0.8333, 0.1165], ["Ga", 0.0, 0.0, 0.1165], ["Ga", 0.1667, 0.3333, 0.1165], ["Ga", 0.3333, 0.6667, 0.1165], ["Ga", 0.3333, 0.1667, 0.1165], ["Ga", 0.5, 0.5, 0.1165], ["Ga", 0.6667, 0.8333, 0.1165], ["Ga", 0.5, 0.0, 0.1165], ["Ga", 0.6667, 0.3333, 0.1165], ["Ga", 0.8333, 0.6667, 0.1165], ["Ga", 0.8333, 0.1667, 0.1165], ["N", 0.1667, 0.6667, 0.1309], ["N", 0.3333, 1.0, 0.1309], ["N", 0.1667, 0.1667, 0.1309], ["N", 0.3333, 0.5, 0.1309], ["N", 0.5, 0.8333, 0.1309], ["N", 0.5, 0.3333, 0.1309], ["N", 0.6667, 0.6667, 0.1309], ["N", 0.8333, 1.0, 0.1309], ["N", 0.6667, 0.1667, 0.1309], ["N", 0.8333, 0.5, 0.1309], ["N", 0.0, 0.8333, 0.1309], ["N", 1.0, 0.3333, 0.1309], ["Ga", 0.1667, 0.6667, 0.1748], ["Ga", 0.3333, 1.0, 0.1748], ["Ga", 0.1667, 0.1667, 0.1748], ["Ga", 0.3333, 0.5, 0.1748], ["Ga", 0.5, 0.8333, 0.1748], ["Ga", 0.5, 0.3333, 0.1748], ["Ga", 0.6667, 0.6667, 0.1748], ["Ga", 0.8333, 1.0, 0.1748], ["Ga", 0.6667, 0.1667, 0.1748], ["Ga", 0.8333, 0.5, 0.1748], ["Ga", 0.0, 0.8333, 0.1748], ["Ga", 1.0, 0.3333, 0.1748], ["N", 0.0, 0.5, 0.1892], ["N", 0.1667, 0.8333, 0.1892], ["N", 0.0, 0.0, 0.1892], ["N", 0.1667, 0.3333, 0.1892], ["N", 0.3333, 0.6667, 0.1892], ["N", 0.3333, 0.1667, 0.1892], ["N", 0.5, 0.5, 0.1892], ["N", 0.6667, 0.8333, 0.1892], ["N", 0.5, 0.0, 0.1892], ["N", 0.6667, 0.3333, 0.1892], ["N", 0.8333, 0.6667, 0.1892], ["N", 0.8333, 0.1667, 0.1892], ["Ga", 0.0, 0.5, 0.2331], ["Ga", 0.1667, 0.8333, 0.2331], ["Ga", 0.0, 0.0, 0.2331], ["Ga", 0.1667, 0.3333, 0.2331], ["Ga", 0.3333, 0.6667, 0.2331], ["Ga", 0.3333, 0.1667, 0.2331], ["Ga", 0.5, 0.5, 0.2331], ["Ga", 0.6667, 0.8333, 0.2331], ["Ga", 0.5, 0.0, 0.2331], ["Ga", 0.6667, 0.3333, 0.2331], ["Ga", 0.8333, 0.6667, 0.2331], ["Ga", 0.8333, 0.1667, 0.2331], ["N", 0.1667, 0.6667, 0.2475], ["N", 0.3333, 1.0, 0.2475], ["N", 0.1667, 0.1667, 0.2475], ["N", 0.3333, 0.5, 0.2475], ["N", 0.5, 0.8333, 0.2475], ["N", 0.5, 0.3333, 0.2475], ["N", 0.6667, 0.6667, 0.2475], ["N", 0.8333, 1.0, 0.2475], ["N", 0.6667, 0.1667, 0.2475], ["N", 0.8333, 0.5, 0.2475], ["N", 0.0, 0.8333, 0.2475], ["N", 1.0, 0.3333, 0.2475], ["H", 0.3333, 1.0, 0.2703], ["H", 0.1667, 0.1667, 0.2703], ["H", 0.3333, 0.5, 0.2703], ["H", 0.5, 0.8333, 0.2703], ["H", 0.6667, 0.6667, 0.2703], ["H", 0.6667, 0.1667, 0.2703], ["H", 0.8333, 0.5, 0.2703], ["H", 0.0, 0.8333, 0.2703], ["H", 1.0, 0.3333, 0.2703], ["O", 0.3119, 0.8589, 0.7864], ["Sc", 0.3186, 0.3373, 0.7546], ["Sc", 0.0955, 0.1186, 0.816], ["Ta", 0.2279, 0.9646, 0.765], ["Sc", 0.0083, 0.84, 0.6905], ["O", 0.5015, 0.9787, 0.6732], ["O", 0.2081, 0.6624, 0.727], ["O", 0.1215, 0.5659, 0.8885], ["O", 0.3363, 0.1641, 0.7749], ["O", 0.0426, 0.4885, 0.7781], ["O", 0.9995, 0.3244, 0.7228], ["Sc", 0.6703, 0.9887, 0.7004], ["O", 0.4746, 0.0026, 0.9574], ["O", 0.0863, 0.7812, 0.9011], ["Ta", 0.0311, 0.3593, 0.865], ["Sc", 0.3313, 0.6495, 0.8737], ["Sc", 0.9201, 0.9858, 0.873], ["O", 0.4658, 0.3268, 0.7225], ["O", 0.6738, 0.1582, 0.7227], ["Ta", 0.9745, 0.6232, 0.8772], ["O", 0.8114, 0.7459, 0.7795], ["O", 0.6596, 0.8281, 0.958], ["O", 0.4967, 0.4917, 0.6706], ["O", 0.3318, 0.5087, 0.9089], ["O", 0.3666, 0.0659, 0.8376], ["Sc", 0.7044, 0.5445, 0.6992], ["O", 0.1839, 0.3394, 0.7851], ["O", 0.3202, 0.6672, 0.9563], ["O", 0.9176, 0.4274, 0.85], ["O", 0.6144, 0.6388, 0.725], ["O", 0.9862, 0.1841, 0.8487], ["Ta", 0.765, 0.3554, 0.8136], ["O", 0.1033, 0.9535, 0.7346], ["Sc", 0.9148, 0.9149, 0.7531], ["O", 0.2066, 0.4612, 0.8462], ["O", 0.9992, 0.4747, 0.673], ["O", 0.2847, 0.2774, 0.827], ["O", 0.8321, 0.2341, 0.8004], ["O", 0.6512, 0.829, 0.6709], ["O", 0.5113, 0.4666, 0.8368], ["Sc", 0.6875, 0.516, 0.936], ["O", 0.5092, 0.5098, 0.9588], ["Ta", 0.3379, 0.32, 0.6919], ["Sc", 0.1575, 0.4821, 0.9342], ["Sc", 0.5405, 0.7003, 0.759], ["O", 0.3423, 0.6399, 0.7867], ["O", 0.5079, 0.3443, 0.9082], ["O", 0.827, 0.1549, 0.9582], ["Sc", 0.452, 0.8345, 0.8157], ["O", 0.0807, 0.757, 0.8437], ["O", 0.8418, 0.6683, 0.9599], ["Ta", 0.3629, 0.4815, 0.8168], ["Sc", 0.4521, 0.2528, 0.8187], ["O", 0.4612, 0.8021, 0.905], ["O", 0.8636, 0.9131, 0.8317], ["Sc", 0.4993, 0.666, 0.6936], ["O", 0.4647, 0.4968, 0.7804], ["O", 0.7639, 0.4408, 0.73], ["O", 0.8802, 0.7273, 0.7235], ["O", 0.8418, 0.5402, 0.8025], ["Sc", 0.344, 0.8523, 0.6993], ["Ta", 0.2395, 0.9335, 0.8636], ["Sc", 0.0037, 0.8346, 0.9398], ["Sc", 0.8228, 0.303, 0.9324], ["O", 0.1909, 0.3484, 0.9582], ["O", 0.8257, 0.6393, 0.8574], ["O", 0.9133, 0.8944, 0.9101], ["O", 0.8433, 0.6777, 0.6687], ["O", 0.8471, 0.0014, 0.7223], ["O", 0.3233, 0.6615, 0.6725], ["O", 0.6712, 0.3321, 0.957], ["Sc", 0.8208, 0.3293, 0.6986], ["O", 0.618, 0.867, 0.7867], ["O", 0.7687, 0.0074, 0.8952], ["O", 0.9473, 0.0854, 0.7817], ["O", 0.3541, 0.9958, 0.9007], ["O", 0.6383, 0.3226, 0.8448], ["O", 0.8278, 0.5018, 0.9051], ["Sc", 0.8619, 0.6095, 0.758], ["O", 0.4505, 0.6627, 0.8382], ["O", 0.0926, 0.9534, 0.7965], ["O", 0.6341, 0.6193, 0.9056], ["O", 0.0093, 0.0055, 0.6705], ["Sc", 0.3277, 0.8458, 0.9351], ["O", 0.6562, 0.1768, 0.9062], ["Sc", 0.516, 0.6777, 0.9298], ["O", 0.3511, 0.1923, 0.9569], ["Sc", 0.3543, 0.3534, 0.9344], ["O", 0.3317, 0.4828, 0.7188], ["O", 0.3342, 0.1839, 0.6677], ["O", 0.1775, 0.8356, 0.6736], ["Sc", 0.1622, 0.493, 0.6976], ["O", 0.9922, 0.4663, 0.9571], ["Sc", 0.4959, 0.1715, 0.929], ["Sc", 0.7718, 0.0156, 0.8102], ["O", 0.9902, 0.9894, 0.9616], ["O", 0.6929, 0.3697, 0.6725], ["O", 0.5037, 0.8133, 0.7229], ["Sc", 0.5929, 0.9983, 0.8831], ["O", 0.1876, 0.2137, 0.7201], ["O", 0.3699, 0.0017, 0.7338], ["O", 0.9963, 0.3126, 0.9058], ["O", 0.3344, 0.8187, 0.8545], ["Sc", 0.9174, 0.7662, 0.8183], ["Sc", 0.8269, 0.9855, 0.9378], ["Sc", 0.993, 0.2869, 0.7681], ["O", 0.1765, 0.3336, 0.6704], ["Sc", 0.5465, 0.2099, 0.7414], ["O", 0.8333, 0.16, 0.6733], ["Sc", 0.9974, 0.1512, 0.697], ["Sc", 0.6296, 0.4883, 0.872], ["O", 0.1714, 0.8361, 0.9599], ["Ta", 0.1911, 0.6605, 0.7685], ["O", 0.0711, 0.7418, 0.768], ["O", 0.1186, 0.0134, 0.8606], ["O", 0.6187, 0.9942, 0.8386], ["O", 0.6089, 0.2755, 0.7865]]}, "structure_after_r2scan": {"lattice_angstrom": [[9.567, 5.524, 0.0], [-9.567, 5.524, 0.0], [0.0, 0.0, 44.569]], "sites_fractional": [["Ga", 0.0002, 0.4987, 0.6313], ["Ga", 0.1711, 0.8332, 0.631], ["Ga", 0.0026, 0.0006, 0.6291], ["Ga", 0.168, 0.3329, 0.628], ["Ga", 0.3344, 0.6679, 0.6302], ["Ga", 0.3354, 0.1653, 0.6268], ["Ga", 0.5029, 0.4997, 0.6279], ["Ga", 0.6676, 0.8325, 0.6301], ["Ga", 0.5036, 0.9993, 0.6313], ["Ga", 0.671, 0.3376, 0.6314], ["Ga", 0.8359, 0.6673, 0.6274], ["Ga", 0.8347, 0.1651, 0.6305], ["N", 0.1667, 0.6652, 0.6161], ["N", 0.3369, 0.9984, 0.6156], ["N", 0.1682, 0.1671, 0.6141], ["N", 0.3353, 0.5013, 0.6153], ["N", 0.5005, 0.8326, 0.6152], ["N", 0.5045, 0.334, 0.6147], ["N", 0.6676, 0.6668, 0.6146], ["N", 0.8344, 0.9994, 0.6155], ["N", 0.6688, 0.1683, 0.6167], ["N", 0.8372, 0.5002, 0.6149], ["N", 0.0062, 0.8357, 0.6151], ["N", 0.0004, 0.3321, 0.6155], ["Ga", 0.1662, 0.6663, 0.572], ["Ga", 0.3339, 0.9988, 0.5716], ["Ga", 0.1664, 0.1666, 0.5708], ["Ga", 0.3336, 0.5008, 0.5713], ["Ga", 0.4999, 0.8334, 0.5717], ["Ga", 0.5017, 0.3339, 0.5711], ["Ga", 0.6668, 0.6673, 0.5711], ["Ga", 0.8332, 0.0, 0.5717], ["Ga", 0.6667, 0.1669, 0.5723], ["Ga", 0.834, 0.4994, 0.5715], ["Ga", 0.0016, 0.834, 0.5714], ["Ga", 0.9994, 0.3332, 0.5717], ["N", 0.0, 0.5, 0.5569], ["N", 0.1667, 0.8333, 0.5569], ["N", 0.0, 0.0, 0.5569], ["N", 0.1667, 0.3333, 0.5569], ["N", 0.3333, 0.6667, 0.5569], ["N", 0.3333, 0.1667, 0.5569], ["N", 0.5, 0.5, 0.5569], ["N", 0.6667, 0.8333, 0.5569], ["N", 0.5, 0.0, 0.5569], ["N", 0.6667, 0.3333, 0.5569], ["N", 0.8333, 0.6667, 0.5569], ["N", 0.8333, 0.1667, 0.5569], ["Ga", 0.0, 0.5, 0.513], ["Ga", 0.1667, 0.8333, 0.513], ["Ga", 0.0, 0.0, 0.513], ["Ga", 0.1667, 0.3333, 0.513], ["Ga", 0.3333, 0.6667, 0.513], ["Ga", 0.3333, 0.1667, 0.513], ["Ga", 0.5, 0.5, 0.513], ["Ga", 0.6667, 0.8333, 0.513], ["Ga", 0.5, 0.0, 0.513], ["Ga", 0.6667, 0.3333, 0.513], ["Ga", 0.8333, 0.6667, 0.513], ["Ga", 0.8333, 0.1667, 0.513], ["N", 0.1667, 0.6667, 0.4986], ["N", 0.3333, 1.0, 0.4986], ["N", 0.1667, 0.1667, 0.4986], ["N", 0.3333, 0.5, 0.4986], ["N", 0.5, 0.8333, 0.4986], ["N", 0.5, 0.3333, 0.4986], ["N", 0.6667, 0.6667, 0.4986], ["N", 0.8333, 1.0, 0.4986], ["N", 0.6667, 0.1667, 0.4986], ["N", 0.8333, 0.5, 0.4986], ["N", 0.0, 0.8333, 0.4986], ["N", 1.0, 0.3333, 0.4986], ["Ga", 0.1667, 0.6667, 0.4547], ["Ga", 0.3333, 1.0, 0.4547], ["Ga", 0.1667, 0.1667, 0.4547], ["Ga", 0.3333, 0.5, 0.4547], ["Ga", 0.5, 0.8333, 0.4547], ["Ga", 0.5, 0.3333, 0.4547], ["Ga", 0.6667, 0.6667, 0.4547], ["Ga", 0.8333, 1.0, 0.4547], ["Ga", 0.6667, 0.1667, 0.4547], ["Ga", 0.8333, 0.5, 0.4547], ["Ga", 0.0, 0.8333, 0.4547], ["Ga", 1.0, 0.3333, 0.4547], ["N", 0.0, 0.5, 0.4403], ["N", 0.1667, 0.8333, 0.4403], ["N", 0.0, 0.0, 0.4403], ["N", 0.1667, 0.3333, 0.4403], ["N", 0.3333, 0.6667, 0.4403], ["N", 0.3333, 0.1667, 0.4403], ["N", 0.5, 0.5, 0.4403], ["N", 0.6667, 0.8333, 0.4403], ["N", 0.5, 0.0, 0.4403], ["N", 0.6667, 0.3333, 0.4403], ["N", 0.8333, 0.6667, 0.4403], ["N", 0.8333, 0.1667, 0.4403], ["Ga", 0.0, 0.5, 0.3964], ["Ga", 0.1667, 0.8333, 0.3964], ["Ga", 0.0, 0.0, 0.3964], ["Ga", 0.1667, 0.3333, 0.3964], ["Ga", 0.3333, 0.6667, 0.3964], ["Ga", 0.3333, 0.1667, 0.3964], ["Ga", 0.5, 0.5, 0.3964], ["Ga", 0.6667, 0.8333, 0.3964], ["Ga", 0.5, 0.0, 0.3964], ["Ga", 0.6667, 0.3333, 0.3964], ["Ga", 0.8333, 0.6667, 0.3964], ["Ga", 0.8333, 0.1667, 0.3964], ["N", 0.1667, 0.6667, 0.3821], ["N", 0.3333, 1.0, 0.3821], ["N", 0.1667, 0.1667, 0.3821], ["N", 0.3333, 0.5, 0.3821], ["N", 0.5, 0.8333, 0.3821], ["N", 0.5, 0.3333, 0.3821], ["N", 0.6667, 0.6667, 0.3821], ["N", 0.8333, 1.0, 0.3821], ["N", 0.6667, 0.1667, 0.3821], ["N", 0.8333, 0.5, 0.3821], ["N", 0.0, 0.8333, 0.3821], ["N", 1.0, 0.3333, 0.3821], ["H", 0.3333, 1.0, 0.3592], ["H", 0.1667, 0.1667, 0.3592], ["H", 0.3333, 0.5, 0.3592], ["H", 0.5, 0.8333, 0.3592], ["H", 0.6667, 0.6667, 0.3592], ["H", 0.6667, 0.1667, 0.3592], ["H", 0.8333, 0.5, 0.3592], ["H", 0.0, 0.8333, 0.3592], ["H", 1.0, 0.3333, 0.3592], ["Ga", 0.9961, 0.4969, 0.9987], ["Ga", 0.166, 0.8342, 0.0013], ["Ga", 0.9988, 0.0011, 0.0023], ["Ga", 0.1652, 0.3327, 0.9998], ["Ga", 0.3286, 0.6666, 0.9991], ["Ga", 0.3316, 0.1679, 0.9983], ["Ga", 0.4986, 0.5018, 0.001], ["Ga", 0.6631, 0.8325, 0.0], ["Ga", 0.4967, 0.0018, 0.9988], ["Ga", 0.6645, 0.3328, 0.9995], ["Ga", 0.8332, 0.6678, 0.0015], ["Ga", 0.8315, 0.1659, 1.0], ["N", 0.1622, 0.6639, 0.014], ["N", 0.3322, 0.0031, 0.0143], ["N", 0.1675, 0.1686, 0.0144], ["N", 0.332, 0.5022, 0.0141], ["N", 0.4958, 0.834, 0.0134], ["N", 0.4991, 0.3344, 0.0139], ["N", 0.6655, 0.6677, 0.0147], ["N", 0.8289, 0.999, 0.0148], ["N", 0.664, 0.1665, 0.0137], ["N", 0.8315, 0.4985, 0.014], ["N", 0.9994, 0.8333, 0.0154], ["N", 0.9987, 0.332, 0.0142], ["Ga", 0.1659, 0.6658, 0.0579], ["Ga", 0.3336, 0.0011, 0.058], ["Ga", 0.1677, 0.1675, 0.0581], ["Ga", 0.333, 0.5005, 0.058], ["Ga", 0.4992, 0.8336, 0.0576], ["Ga", 0.4999, 0.3331, 0.0579], ["Ga", 0.6666, 0.667, 0.0584], ["Ga", 0.8324, 1.0, 0.0584], ["Ga", 0.6661, 0.1664, 0.0578], ["Ga", 0.8334, 0.4994, 0.058], ["Ga", 0.0002, 0.8332, 0.0588], ["Ga", 0.0, 0.3332, 0.0579], ["N", 0.0, 0.5, 0.0726], ["N", 0.1667, 0.8333, 0.0726], ["N", 0.0, 0.0, 0.0726], ["N", 0.1667, 0.3333, 0.0726], ["N", 0.3333, 0.6667, 0.0726], ["N", 0.3333, 0.1667, 0.0726], ["N", 0.5, 0.5, 0.0726], ["N", 0.6667, 0.8333, 0.0726], ["N", 0.5, 0.0, 0.0726], ["N", 0.6667, 0.3333, 0.0726], ["N", 0.8333, 0.6667, 0.0726], ["N", 0.8333, 0.1667, 0.0726], ["Ga", 0.0, 0.5, 0.1165], ["Ga", 0.1667, 0.8333, 0.1165], ["Ga", 0.0, 0.0, 0.1165], ["Ga", 0.1667, 0.3333, 0.1165], ["Ga", 0.3333, 0.6667, 0.1165], ["Ga", 0.3333, 0.1667, 0.1165], ["Ga", 0.5, 0.5, 0.1165], ["Ga", 0.6667, 0.8333, 0.1165], ["Ga", 0.5, 0.0, 0.1165], ["Ga", 0.6667, 0.3333, 0.1165], ["Ga", 0.8333, 0.6667, 0.1165], ["Ga", 0.8333, 0.1667, 0.1165], ["N", 0.1667, 0.6667, 0.1309], ["N", 0.3333, 1.0, 0.1309], ["N", 0.1667, 0.1667, 0.1309], ["N", 0.3333, 0.5, 0.1309], ["N", 0.5, 0.8333, 0.1309], ["N", 0.5, 0.3333, 0.1309], ["N", 0.6667, 0.6667, 0.1309], ["N", 0.8333, 1.0, 0.1309], ["N", 0.6667, 0.1667, 0.1309], ["N", 0.8333, 0.5, 0.1309], ["N", 0.0, 0.8333, 0.1309], ["N", 1.0, 0.3333, 0.1309], ["Ga", 0.1667, 0.6667, 0.1748], ["Ga", 0.3333, 1.0, 0.1748], ["Ga", 0.1667, 0.1667, 0.1748], ["Ga", 0.3333, 0.5, 0.1748], ["Ga", 0.5, 0.8333, 0.1748], ["Ga", 0.5, 0.3333, 0.1748], ["Ga", 0.6667, 0.6667, 0.1748], ["Ga", 0.8333, 1.0, 0.1748], ["Ga", 0.6667, 0.1667, 0.1748], ["Ga", 0.8333, 0.5, 0.1748], ["Ga", 0.0, 0.8333, 0.1748], ["Ga", 1.0, 0.3333, 0.1748], ["N", 0.0, 0.5, 0.1892], ["N", 0.1667, 0.8333, 0.1892], ["N", 0.0, 0.0, 0.1892], ["N", 0.1667, 0.3333, 0.1892], ["N", 0.3333, 0.6667, 0.1892], ["N", 0.3333, 0.1667, 0.1892], ["N", 0.5, 0.5, 0.1892], ["N", 0.6667, 0.8333, 0.1892], ["N", 0.5, 0.0, 0.1892], ["N", 0.6667, 0.3333, 0.1892], ["N", 0.8333, 0.6667, 0.1892], ["N", 0.8333, 0.1667, 0.1892], ["Ga", 0.0, 0.5, 0.2331], ["Ga", 0.1667, 0.8333, 0.2331], ["Ga", 0.0, 0.0, 0.2331], ["Ga", 0.1667, 0.3333, 0.2331], ["Ga", 0.3333, 0.6667, 0.2331], ["Ga", 0.3333, 0.1667, 0.2331], ["Ga", 0.5, 0.5, 0.2331], ["Ga", 0.6667, 0.8333, 0.2331], ["Ga", 0.5, 0.0, 0.2331], ["Ga", 0.6667, 0.3333, 0.2331], ["Ga", 0.8333, 0.6667, 0.2331], ["Ga", 0.8333, 0.1667, 0.2331], ["N", 0.1667, 0.6667, 0.2475], ["N", 0.3333, 1.0, 0.2475], ["N", 0.1667, 0.1667, 0.2475], ["N", 0.3333, 0.5, 0.2475], ["N", 0.5, 0.8333, 0.2475], ["N", 0.5, 0.3333, 0.2475], ["N", 0.6667, 0.6667, 0.2475], ["N", 0.8333, 1.0, 0.2475], ["N", 0.6667, 0.1667, 0.2475], ["N", 0.8333, 0.5, 0.2475], ["N", 0.0, 0.8333, 0.2475], ["N", 1.0, 0.3333, 0.2475], ["H", 0.3333, 1.0, 0.2703], ["H", 0.1667, 0.1667, 0.2703], ["H", 0.3333, 0.5, 0.2703], ["H", 0.5, 0.8333, 0.2703], ["H", 0.6667, 0.6667, 0.2703], ["H", 0.6667, 0.1667, 0.2703], ["H", 0.8333, 0.5, 0.2703], ["H", 0.0, 0.8333, 0.2703], ["H", 1.0, 0.3333, 0.2703], ["O", 0.3158, 0.8643, 0.7848], ["Sc", 0.3168, 0.3468, 0.7538], ["Sc", 0.0812, 0.1017, 0.8191], ["Ta", 0.2351, 0.9705, 0.7635], ["Sc", 0.0085, 0.836, 0.6907], ["O", 0.5059, 0.9834, 0.6725], ["O", 0.2162, 0.6648, 0.728], ["O", 0.1109, 0.5625, 0.8885], ["O", 0.3318, 0.165, 0.7745], ["O", 0.0124, 0.4942, 0.772], ["O", 0.0003, 0.3245, 0.722], ["Sc", 0.6731, 0.9868, 0.7002], ["O", 0.4708, 0.0044, 0.9574], ["O", 0.0799, 0.7819, 0.9002], ["Ta", 0.0194, 0.3548, 0.8659], ["Sc", 0.3223, 0.6474, 0.8741], ["Sc", 0.8962, 0.9715, 0.8729], ["O", 0.4677, 0.3307, 0.7227], ["O", 0.679, 0.1558, 0.7226], ["Ta", 0.9662, 0.6215, 0.8768], ["O", 0.8022, 0.7453, 0.7766], ["O", 0.656, 0.8288, 0.9582], ["O", 0.4966, 0.4923, 0.6706], ["O", 0.3263, 0.5099, 0.9094], ["O", 0.3504, 0.0673, 0.8375], ["Sc", 0.7104, 0.5425, 0.6988], ["O", 0.1851, 0.3709, 0.7812], ["O", 0.3161, 0.6684, 0.9566], ["O", 0.91, 0.4278, 0.8499], ["O", 0.6229, 0.638, 0.7246], ["O", 0.9693, 0.1769, 0.8501], ["Ta", 0.7558, 0.3574, 0.8139], ["O", 0.1041, 0.9511, 0.7334], ["Sc", 0.9354, 0.9345, 0.7558], ["O", 0.1974, 0.4517, 0.8483], ["O", 0.0013, 0.4752, 0.6726], ["O", 0.267, 0.2753, 0.8218], ["O", 0.8259, 0.2388, 0.8007], ["O", 0.652, 0.8265, 0.6709], ["O", 0.4894, 0.4557, 0.8382], ["Sc", 0.6827, 0.5181, 0.9358], ["O", 0.5047, 0.5115, 0.9586], ["Ta", 0.3415, 0.3213, 0.6917], ["Sc", 0.152, 0.4825, 0.9347], ["Sc", 0.6053, 0.7009, 0.7641], ["O", 0.3075, 0.6307, 0.7947], ["O", 0.5032, 0.3472, 0.9083], ["O", 0.8221, 0.1556, 0.9585], ["Sc", 0.4456, 0.8316, 0.8156], ["O", 0.0726, 0.7546, 0.8429], ["O", 0.837, 0.6696, 0.9599], ["Ta", 0.3469, 0.4828, 0.8165], ["Sc", 0.4412, 0.2545, 0.818], ["O", 0.4507, 0.8007, 0.9051], ["O", 0.8539, 0.9081, 0.8302], ["Sc", 0.5, 0.6685, 0.6956], ["O", 0.4643, 0.5082, 0.7816], ["O", 0.7541, 0.4236, 0.7307], ["O", 0.8882, 0.7006, 0.7222], ["O", 0.828, 0.5431, 0.8027], ["Sc", 0.3514, 0.8556, 0.6989], ["Ta", 0.2303, 0.9302, 0.8637], ["Sc", 0.9995, 0.8351, 0.9396], ["Sc", 0.8167, 0.3032, 0.9328], ["O", 0.1869, 0.3499, 0.9584], ["O", 0.8178, 0.6406, 0.8573], ["O", 0.9084, 0.8956, 0.9105], ["O", 0.8418, 0.6801, 0.6679], ["O", 0.856, 0.0009, 0.7235], ["O", 0.3251, 0.662, 0.6724], ["O", 0.6662, 0.3335, 0.957], ["Sc", 0.8239, 0.3241, 0.6977], ["O", 0.6123, 0.8644, 0.7879], ["O", 0.7522, 0.9965, 0.8959], ["O", 0.9492, 0.0963, 0.7834], ["O", 0.3476, 0.9968, 0.9006], ["O", 0.6282, 0.323, 0.8447], ["O", 0.8214, 0.5035, 0.905], ["Sc", 0.875, 0.5932, 0.757], ["O", 0.4452, 0.6618, 0.8399], ["O", 0.0785, 0.9511, 0.7941], ["O", 0.6291, 0.6227, 0.9055], ["O", 0.011, 0.0044, 0.6705], ["Sc", 0.324, 0.8471, 0.9353], ["O", 0.6508, 0.1773, 0.9063], ["Sc", 0.5114, 0.6799, 0.9298], ["O", 0.3476, 0.195, 0.957], ["Sc", 0.3488, 0.3548, 0.9341], ["O", 0.3329, 0.4821, 0.7177], ["O", 0.3359, 0.1847, 0.6677], ["O", 0.1776, 0.8347, 0.6733], ["Sc", 0.1645, 0.4949, 0.6973], ["O", 0.9872, 0.4676, 0.9574], ["Sc", 0.4905, 0.1732, 0.929], ["Sc", 0.765, 0.0203, 0.8102], ["O", 0.9858, 0.9885, 0.9618], ["O", 0.6955, 0.3679, 0.6723], ["O", 0.5078, 0.8241, 0.7205], ["Sc", 0.5812, 0.9966, 0.8832], ["O", 0.1892, 0.2153, 0.7206], ["O", 0.3718, 0.0074, 0.7328], ["O", 0.9883, 0.3103, 0.9067], ["O", 0.3272, 0.8207, 0.8548], ["Sc", 0.9086, 0.7607, 0.8174], ["Sc", 0.8232, 0.9869, 0.9381], ["Sc", 0.9883, 0.2938, 0.7674], ["O", 0.1771, 0.3327, 0.6704], ["Sc", 0.5591, 0.2206, 0.7403], ["O", 0.8376, 0.1597, 0.6729], ["Sc", 0.0024, 0.1508, 0.6969], ["Sc", 0.6177, 0.4885, 0.8719], ["O", 0.1661, 0.8353, 0.9599], ["Ta", 0.1858, 0.661, 0.7688], ["O", 0.0747, 0.7499, 0.7686], ["O", 0.1026, 0.0062, 0.8603], ["O", 0.6125, 0.9954, 0.839], ["O", 0.6025, 0.2775, 0.7865]]}, "definitions": "The barrier for holes is the channel's valence edge less the insulator's, and that for electrons is the insulator's conduction edge less the channel's. By our own rule, the glass's valence edge passes over one filled level for every 20 anions, which in oxides usually puts it 0.2 to 0.7 eV under the highest, and with nitrogen can put it further. Its conduction edge passes over up to as many empty levels that are spread over fewer than ten atoms.", "run_times": ["r²SCAN and HSE06 on the channel's crystal (4 atoms): 11 s on 16 vCPUs (Intel Xeon).", "melt, quench and vibrations of the glass with PET-MAD, 6 runs (108 atoms): 968 to 3,310 s each on 4 vCPUs (AMD EPYC, Intel Xeon).", "r²SCAN relaxation of the glass in the DFT code, 6 runs (108 atoms): 245 to 1,300 s each on 16 vCPUs (AMD EPYC, Intel Xeon).", "levels of the glass in the DFT code, once with HSE06 and twice with dielectric-dependent PBE0, 6 runs (108 atoms): 256 to 630 s each on 16 vCPUs (AMD EPYC, Intel Xeon).", "melt and quench of the insulator on the channel with PET-MAD, 10 runs (285 atoms): 604 to 3,430 s each on 16 vCPUs (AMD EPYC, Intel Xeon).", "r²SCAN relaxation of the stack in the DFT code, 10 runs (375 atoms): 436 to 1,107 s each on 16 vCPUs (AMD EPYC, Intel Xeon)."]}